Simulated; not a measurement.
{"material": "amorphous SiO₂/largely crystalline HfO₂ with an oxide layer of 75% Li and 25% Ga", "family": "dipole layers between amorphous silica and largely crystalline hafnia", "design": {"dopant": "Li", "codopant": "Ga", "share": 25}, "added_cations_1e14_per_cm2": {"Ga": 1.81, "Li": 5.44}, "method": "Learned potentials made this structure. NEP89 quenched the two films, and PET-MAD relaxed them, and then, with every mass set to 25 u, melted the middle of the stack at 5000 K, held it at 3200 K for 4.5 ps, cooled it to 1400 K in 9 ps and then to 100 K, and relaxed it. r²SCAN at 500 eV (PAW, Γ point, dipole correction) then relaxed it for up to 12 steps, towards 0.12 eV/Å. Atoms tagged 0 stayed where the potentials put them, and those tagged 2 moved as one body. The undoped stacks' and crystalline oxides' values were calculated beforehand in the DFT code, with the same PAW files. A threshold shift is the vacuum step of a blank, which is the same stack with a layer of HfO₂, less this stack's.", "check_against_measurements": "This method missed its check: for six elements, differences between mean shifts were 0.32 V off, where 0.25 was allowed and predicting no change gives 0.44. That supports a large change's direction, and not its size. The other quantities are unchecked. No measured shift was compared for Ga. No measured shift was compared for Li.", "limits": "There is no silicon channel, gate metal or fixed charge, and the layer was put at the interface by hand. The potentials have no explicit long-range electrostatics. PET-MAD's energies favour large dipoles more than r²SCAN's do, so it probably exaggerates differences between layers. The slab's free faces can set its gap. The melt's height is fixed by an assumed volume for each oxide, which the added thickness mostly repeats.", "note": "This is one small glass. Its step scatters from glass to glass by 0.6 to 1.2 V, depending on the layer, so only the mean of many is a prediction. A state's shares are as the DFT code divides it among the atoms, and another division would give other shares.", "zero_of_the_shifts": "The blank only adds HfO₂ to HfO₂, which should shift nothing, yet its vacuum step lies 0.26 ± 0.05 V from that of the stack with no layer, for an unknown cause. So the zero of these shifts is unsure by about that much, and those from the blank were mostly more negative than the measured ones.", "threshold_shift_of_all_cells_V": {"mean": -0.715, "standard_error": 0.075, "cells": 126, "mean_from_the_stack_with_no_layer": -0.449}, "r2SCAN": {"vacuum_step_hafnia_less_silica_eV": -0.77, "slab_gap_eV": 4.379, "highest_filled_state_shares": {"O": 0.95, "Si": 0.0, "Hf": 0.05, "Li": 0.0, "Ga": 0.0}, "lowest_empty_state_shares": {"O": 0.52, "Si": 0.03, "Hf": 0.38, "Li": 0.03, "Ga": 0.05}, "threshold_shift_V": -0.569, "largest_force_left_eV_per_angstrom": 0.08, "dopants": {"Ga": {"effective_coordination_number": 4.2, "oxygen_bond_angstrom": 1.874, "share_of_its_oxygens_on_Si": 0.11, "share_of_its_oxygens_on_Hf": 1.0}, "Li": {"effective_coordination_number": 2.62, "oxygen_bond_angstrom": 1.927, "share_of_its_oxygens_on_Si": 0.8, "share_of_its_oxygens_on_Hf": 0.67}}, "Si_O_Si_bridges": 37, "oxygens_on_one_Si": 22, "O_O_bonds": 0}, "structure_from_the_learned_potentials": {"cell_angstrom": [10.5, 10.5, 28.0], "elements": "O Si O O O O Si O O O Si O O O Si O O Si O Si O Si O O O Si O Si Si O Si Si O O O O Si O O O O O Si O O O O O Si Si Si Si O O O O O O O O Si O O Si Si Si O O Si O Si O Hf O O O Hf Hf Hf O O O Hf Hf O O O Hf Hf O O Hf O O O O Hf O O Hf Hf Hf O O O O O O Hf O Hf O O O O O Hf O Hf Hf O Hf O Hf O O O O O O Hf O Hf O O O O O Hf Hf O O O O O O O Li Ga Li O Li Li Li Ga O Li O", "tags": "10101111011001011011101010001011110111000010000100101010010000010110110022222221112212211212111112211222112221112121212121212121221122121211121111111111111111", "positions_angstrom": [[9.229, 3.033, 14.721], [9.276, 6.598, 8.936], [1.381, 10.127, 10.516], [2.996, 5.014, 5.219], [7.912, 3.99, 12.561], [9.392, 7.424, 12.94], [0.584, 2.407, 17.955], [1.87, 6.774, 15.719], [1.563, 6.036, 6.95], [8.688, 6.581, 10.513], [10.351, 10.341, 11.004], [9.256, 2.443, 7.503], [2.486, 1.594, 8.943], [7.193, 8.61, 11.933], [8.118, 1.306, 7.392], [9.565, 0.554, 9.788], [9.774, 6.392, 15.152], [5.619, 5.34, 8.49], [3.542, 0.817, 11.182], [2.72, 0.308, 9.91], [6.858, 6.429, 13.323], [3.418, 9.474, 7.473], [4.301, 7.286, 14.448], [8.483, 7.932, 8.417], [3.968, 0.965, 16.691], [4.455, 5.193, 5.922], [5.246, 6.572, 5.559], [1.819, 4.564, 6.286], [8.175, 3.764, 15.697], [4.248, 5.209, 7.579], [2.909, 2.142, 11.897], [0.38, 3.444, 10.432], [3.845, 7.935, 16.94], [9.288, 2.878, 10.534], [0.328, 7.123, 8.882], [3.351, 5.93, 11.71], [3.102, 7.76, 15.462], [0.398, 4.862, 11.12], [0.644, 3.569, 8.79], [4.739, 2.2, 7.636], [10.146, 8.079, 6.508], [4.772, 8.794, 6.897], [8.606, 7.899, 11.584], [6.522, 4.073, 7.97], [7.016, 1.912, 6.358], [3.622, 9.763, 9.075], [6.17, 6.789, 8.017], [7.482, 1.315, 11.421], [5.922, 2.996, 6.88], [5.887, 7.631, 6.644], [8.335, 1.568, 10.09], [8.675, 8.676, 6.992], [3.078, 1.716, 13.48], [8.685, 10.321, 7.04], [1.366, 2.418, 11.314], [0.257, 4.085, 6.183], [2.465, 3.141, 6.807], [7.897, 8.566, 14.803], [2.119, 8.528, 7.326], [7.323, 1.287, 8.807], [10.026, 3.853, 7.636], [3.101, 0.407, 6.74], [5.366, 3.873, 5.62], [4.414, 4.812, 11.37], [0.922, 7.451, 7.389], [6.773, 4.833, 13.346], [5.28, 4.552, 12.756], [9.201, 5.213, 8.037], [9.398, 7.811, 14.549], [5.344, 5.174, 10.067], [3.167, 1.871, 7.488], [7.318, 8.254, 6.154], [9.8, 2.34, 21.252], [8.446, 9.344, 22.712], [3.195, 5.839, 22.722], [8.445, 5.839, 22.714], [9.813, 5.838, 21.245], [7.144, 4.087, 22.351], [9.813, 9.341, 21.243], [9.503, 5.674, 19.099], [4.274, 6.16, 19.096], [5.667, 9.526, 15.468], [1.898, 7.589, 22.352], [7.15, 7.59, 22.343], [6.983, 5.504, 18.929], [8.387, 0.604, 20.762], [5.996, 2.342, 22.78], [2.859, 0.7, 18.538], [8.056, 0.513, 18.684], [3.137, 4.082, 20.771], [10.381, 9.008, 15.115], [1.891, 0.592, 22.359], [5.001, 9.848, 13.109], [6.888, 4.345, 14.891], [9.668, 7.637, 17.427], [8.886, 0.123, 16.795], [4.022, 0.226, 14.585], [0.743, 2.34, 22.781], [5.666, 4.087, 20.967], [6.081, 8.222, 13.76], [5.532, 2.31, 17.561], [4.561, 5.84, 21.249], [0.417, 4.087, 20.969], [6.005, 5.845, 22.772], [1.558, 6.171, 18.383], [6.991, 2.314, 19.11], [3.15, 7.592, 20.768], [5.665, 0.594, 20.967], [4.549, 2.341, 21.258], [1.805, 9.323, 18.27], [5.558, 9.092, 17.54], [6.445, 7.271, 17.292], [6.006, 9.338, 22.773], [7.54, 2.795, 16.838], [5.676, 7.591, 20.955], [8.762, 4.841, 16.798], [7.144, 0.592, 22.351], [9.658, 2.289, 18.859], [4.56, 9.341, 21.251], [0.032, 9.512, 17.221], [3.187, 2.343, 22.74], [2.814, 7.569, 18.73], [8.388, 4.081, 20.763], [8.218, 3.954, 18.645], [0.754, 5.843, 22.776], [4.27, 9.458, 19.058], [3.194, 9.343, 22.723], [4.362, 2.017, 19.105], [0.417, 0.594, 20.968], [3.136, 0.603, 20.773], [8.107, 7.261, 18.67], [7.144, 9.141, 18.861], [1.892, 4.087, 22.358], [8.437, 2.342, 22.731], [9.724, 8.874, 10.977], [0.428, 7.59, 20.959], [10.104, 0.585, 12.462], [8.4, 7.592, 20.758], [8.613, 2.053, 13.037], [0.195, 5.829, 16.886], [9.668, 9.68, 19.084], [0.753, 9.337, 22.775], [1.799, 2.38, 19.02], [7.426, 0.997, 14.155], [6.484, 0.439, 17.268], [2.7, 9.319, 14.948], [0.948, 0.99, 17.2], [1.69, 6.127, 11.0], [5.492, 5.714, 17.824], [6.247, 10.388, 11.741], [3.743, 3.347, 11.232], [3.746, 5.804, 13.529], [0.685, 10.202, 13.959], [2.243, 4.322, 19.12], [7.525, 10.37, 15.557], [0.628, 3.804, 17.166], [9.326, 5.28, 11.992], [5.042, 4.15, 17.092]]}, "structure_after_r2SCAN": {"cell_angstrom": [10.5, 10.5, 28.0], "elements": "O Si O O O O Si O O O Si O O O Si O O Si O Si O Si O O O Si O Si Si O Si Si O O O O Si O O O O O Si O O O O O Si Si Si Si O O O O O O O O Si O O Si Si Si O O Si O Si O Hf O O O Hf Hf Hf O O O Hf Hf O O O Hf Hf O O Hf O O O O Hf O O Hf Hf Hf O O O O O O Hf O Hf O O O O O Hf O Hf Hf O Hf O Hf O O O O O O Hf O Hf O O O O O Hf Hf O O O O O O O Li Ga Li O Li Li Li Ga O Li O", "tags": "10101111011001011011101010001011110111000010000100101010010000010110110022222221112212211212111112211222112221112121212121212121221122121211121111111111111111", "positions_angstrom": [[9.36, 3.194, 14.464], [9.276, 6.598, 8.936], [1.407, 10.13, 10.496], [2.996, 5.014, 5.219], [7.815, 3.959, 12.421], [9.517, 7.453, 12.784], [0.899, 2.372, 17.705], [2.154, 6.692, 15.414], [1.563, 6.036, 6.95], [8.67, 6.558, 10.474], [10.361, 10.323, 10.919], [9.256, 2.443, 7.503], [2.486, 1.594, 8.943], [7.292, 8.717, 11.789], [8.118, 1.306, 7.392], [9.594, 0.567, 9.705], [10.022, 6.39, 14.927], [5.619, 5.34, 8.49], [3.572, 0.835, 11.156], [2.735, 0.315, 9.905], [7.008, 6.489, 12.977], [3.418, 9.474, 7.473], [4.5, 7.292, 14.199], [8.483, 7.932, 8.417], [4.254, 0.967, 16.504], [4.455, 5.193, 5.922], [5.246, 6.572, 5.559], [1.819, 4.564, 6.286], [8.364, 3.924, 15.496], [4.248, 5.209, 7.579], [2.96, 2.167, 11.878], [0.397, 3.463, 10.435], [4.114, 7.855, 16.728], [9.324, 2.839, 10.562], [0.328, 7.123, 8.882], [3.274, 5.906, 11.663], [3.348, 7.751, 15.262], [0.357, 4.887, 11.098], [0.644, 3.569, 8.79], [4.739, 2.2, 7.636], [10.146, 8.079, 6.508], [4.772, 8.794, 6.897], [8.653, 7.911, 11.48], [6.522, 4.073, 7.97], [7.016, 1.912, 6.358], [3.622, 9.763, 9.075], [6.17, 6.789, 8.017], [7.49, 1.286, 11.37], [5.922, 2.996, 6.88], [5.887, 7.631, 6.644], [8.359, 1.554, 10.063], [8.675, 8.676, 6.992], [3.136, 1.718, 13.446], [8.685, 10.321, 7.04], [1.419, 2.477, 11.313], [0.257, 4.085, 6.183], [2.465, 3.141, 6.807], [8.104, 8.571, 14.659], [2.119, 8.528, 7.326], [7.323, 1.287, 8.807], [10.026, 3.853, 7.636], [3.101, 0.407, 6.74], [5.366, 3.873, 5.62], [4.405, 4.846, 11.369], [0.922, 7.451, 7.389], [6.796, 4.925, 13.218], [5.243, 4.668, 12.791], [9.201, 5.213, 8.037], [9.607, 7.823, 14.382], [5.344, 5.214, 10.068], [3.167, 1.871, 7.488], [7.318, 8.254, 6.154], [10.13, 2.271, 21.026], [8.775, 9.275, 22.487], [3.524, 5.771, 22.497], [8.775, 5.77, 22.488], [10.143, 5.77, 21.02], [7.473, 4.018, 22.126], [10.143, 9.272, 21.018], [9.821, 5.621, 18.895], [4.58, 6.102, 18.868], [5.849, 9.5, 15.292], [2.228, 7.52, 22.127], [7.48, 7.521, 22.118], [7.274, 5.411, 18.702], [8.716, 0.535, 20.536], [6.325, 2.273, 22.555], [3.166, 0.659, 18.339], [8.358, 0.433, 18.485], [3.467, 4.013, 20.546], [10.622, 8.998, 14.909], [2.22, 0.523, 22.134], [5.123, 9.868, 12.953], [7.077, 4.626, 14.793], [9.984, 7.596, 17.221], [9.196, 0.127, 16.59], [4.199, 0.238, 14.464], [1.072, 2.271, 22.556], [5.996, 4.019, 20.742], [6.237, 8.27, 13.58], [5.821, 2.265, 17.346], [4.89, 5.771, 21.024], [0.747, 4.018, 20.744], [6.335, 5.776, 22.546], [1.882, 6.121, 18.1], [7.327, 2.243, 18.864], [3.479, 7.523, 20.542], [5.994, 0.525, 20.742], [4.878, 2.272, 21.033], [2.117, 9.277, 18.047], [5.857, 8.995, 17.327], [6.729, 7.181, 17.055], [6.336, 9.27, 22.548], [7.748, 2.901, 16.602], [6.005, 7.523, 20.73], [9.041, 4.904, 16.624], [7.473, 0.524, 22.125], [9.993, 2.239, 18.631], [4.89, 9.273, 21.026], [0.338, 9.487, 17.011], [3.516, 2.274, 22.515], [3.111, 7.518, 18.528], [8.717, 4.012, 20.538], [8.55, 3.891, 18.43], [1.083, 5.774, 22.551], [4.587, 9.381, 18.836], [3.524, 9.274, 22.498], [4.691, 1.943, 18.908], [0.746, 0.525, 20.743], [3.465, 0.535, 20.547], [8.416, 7.16, 18.434], [7.472, 9.046, 18.614], [2.222, 4.018, 22.133], [8.767, 2.273, 22.506], [9.762, 8.854, 10.806], [0.757, 7.522, 20.733], [10.117, 0.567, 12.367], [8.73, 7.523, 20.533], [8.656, 2.098, 12.912], [0.505, 5.794, 16.627], [10.001, 9.648, 18.861], [1.082, 9.268, 22.549], [2.136, 2.37, 18.75], [7.524, 1.081, 14.108], [6.778, 0.372, 17.072], [2.91, 9.312, 14.844], [1.259, 0.948, 16.963], [1.614, 6.196, 10.987], [5.784, 5.624, 17.588], [6.229, 10.376, 11.5], [3.841, 3.339, 11.222], [3.591, 5.802, 13.522], [0.818, 10.308, 13.791], [2.733, 4.274, 18.797], [7.774, 10.364, 15.407], [0.886, 3.751, 16.886], [9.298, 5.32, 11.995], [5.207, 4.076, 16.915]]}, "run_times": ["melt and quench of 2 cells with the learned potential PET-MAD, 64 runs (158 atoms): 2,067 to 6,569 s each on 4 vCPUs (AMD EPYC, Intel Xeon).", "r²SCAN relaxation, 126 runs (158 atoms): 96 to 869 s each on 16 vCPUs (AMD EPYC, Intel Xeon).", "HSE06 single point, 4 runs (158 atoms): 362 to 880 s each on 16 vCPUs (AMD EPYC, Intel Xeon)."]}